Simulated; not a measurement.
{"formula": "Na2NiBr4", "space_group": "Cmmm", "property": "electric field gradients and quadrupole couplings", "method": {"name": "r²SCAN+U+rVV10 (U = 2.4 eV on Ni)", "program": "our DFT code", "known_error": "In our tests on 74 crystals, none a known magnet or with a U, 83 quadrupole couplings lay typically 10% from the measured ones, but small ones can be far off, and in four salts with nearly degenerate d orbitals Fe's Mössbauer splittings were mostly 1.6 to 3 times too large."}, "notes": ["The gradients are for atoms at rest. Vzz is the tensor's principal value of largest size. A coupling is the size of eQVzz/h, for the isotope's tabulated quadrupole moment Q (Stone, IAEA, INDC(NDS)-0833, 2021). A site's number counts its element's sites in the structure's order.", "The gradient at Ni is less sure than the known error says. In our repeats of gradients over 0.3 × 10²¹ V/m² that passed our other checks, our DFT code's and VASP's sizes differed by over a quarter at 17 of 48 sites of Ni and 12 of 44 of Ir, against 4% of all others.", "The gradients are those of the magnetic state, whose order, uneven filling of the orbitals or slight distortion can give a site a gradient or an asymmetry that the structure's symmetry forbids. Where it makes a site's atoms differ, the largest is given. An NQR line leaves out the hyperfine field of that order, which would split it.", "The remaining notes are on the crystal's structure and ground state.", "In our tests on five chlorides and bromides, the gap in r²SCAN with a U was up to 1.5 eV too narrow.", "r²SCAN+U+rVV10 can choose the wrong magnetic order, or give one to a crystal that really has none."], "structure": {"cell": {"a": 8.439, "b": 11.481, "c": 3.865}, "sites": [["Na", "4e", 0.25, 0.25, 0], ["Ni", "2c", 0.5, 0, 0.5], ["Br", "4g", 0.2907, 0, 0], ["Br", "4j", 0, 0.2745, 0.5]], "relaxed_in": "r²SCAN+U+rVV10 (U = 2.4 eV on Ni)", "starting_structure": "a calculated one, made by putting other elements into a structure from the Materials Project or the Crystallography Open Database and relaxing it with the learned potential PET-OMat"}, "values": {"sites": {"Na": {"Vzz_1e21_V_per_m2": -0.41, "asymmetry": 0.24, "isotope": "23Na", "quadrupole_coupling_size_MHz": 1.04, "highest_NQR_line_MHz": 0.523}, "Ni": {"Vzz_1e21_V_per_m2": -1.01, "asymmetry": 0.0, "isotope": "61Ni", "quadrupole_coupling_size_MHz": 3.95, "highest_NQR_line_MHz": 1.97}, "Br1": {"Vzz_1e21_V_per_m2": -13.8, "asymmetry": 0.7, "Vzz_axis": "along b (towards a neighbouring Na)", "isotope": "79Br", "quadrupole_coupling_size_MHz": 103, "highest_NQR_line_MHz": 55.6}, "Br2": {"Vzz_1e21_V_per_m2": 14.0, "asymmetry": 0.48, "Vzz_axis": "along b (towards a neighbouring Ni)", "isotope": "79Br", "quadrupole_coupling_size_MHz": 104, "highest_NQR_line_MHz": 54.1}}}, "ground_state": {"method": "r²SCAN+U+rVV10", "program": "our DFT code", "energy_above_hull_meV_per_atom": 41, "magnetic_order": "antiferromagnetic"}, "notes_on_the_results": {"notes": ["By Löwdin's projections, Br1's p orbital along the axis of Vzz holds 1.93 electrons, and the two across it 1.83 each on average; Br2's p orbital along the axis of Vzz holds 1.83 electrons, and the two across it 1.93 each on average. These counts move charge from anions to cations, so they compare only between sites with like neighbours, and to about 0.03 electron. In our tests an imbalance of under 0.2 electron followed the gradient poorly."]}, "run_times": {"this_property": ["Our DFT code, r²SCAN+U+rVV10 single point with electric field gradients (14 atoms, 120 k-points, spin-polarised): 24 s on 16 vCPUs (Intel Xeon).", "Our DFT code, r²SCAN+U+rVV10 single point (14 atoms, 120 k-points, spin-polarised): 27 s on 16 vCPUs (Intel Xeon).", "Together these used 14 vCPU-minutes."]}}